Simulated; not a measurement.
{"material": "Na on GaN(0001)", "family": "contacts to nitride semiconductors", "design": {"semiconductor": "GaN", "face": "(0001)", "contact": "Na"}, "name": "Na on GaN(0001)", "semiconductor": "GaN", "semiconductor_face": "(0001)", "contact": "Na", "contact_structure": "bcc", "contact_space_group": "Im-3m", "spin": "none, so any magnetic order is left out", "terminating_element": null, "segregated_element": null, "method": "Periodic cells of alternating semiconductor and contact, each with two interfaces and its own orientation of the contact, which takes the strain. The learned potential PET-MAD chose each cell's endings and arrangement. Our DFT code then relaxed all but the semiconductor's middle in r²SCAN (PAW, 480 eV). A barrier joins r²SCAN's Fermi level to the bulk's HSE06 band edges through the electrostatic potential in that middle, with spin–orbit coupling in the valence edge. It is the named face's, and the interface energy is the mean of that face's and the opposite one's. The interface energy is against the bulk semiconductor and the strained contact, whose strain energy is the learned potential's, at the chemical potentials given, and against the pure element for any added atoms. A relaxation has settled once its forces are under 0.12 eV/Å and the next step promises under 0.03 eV, or once they are under 0.35 eV/Å and two steps have gained under 0.03 eV.", "check_against_measurements": {"summary": "This method failed its comparison with measurements on such contacts. Against published electron barriers of 13 contacts on GaN and AlN, it was 1.16 eV off (root mean square), though studies of n-type and p-type layers differ by more than that among themselves. Within one study, the difference between two contacts was 1.00 eV off, which is worse than the 0.42 eV of predicting none. AlGaN₂, BN, most compounds and interface energies are unchecked. That comparison came before the search was made to favour stoichiometric faces, and a rerun of most of its cases was still worse than predicting none. The calculated gaps of GaN and AlN are 3.15 and 5.61 eV, against a measured 3.43 (Liu et al., MRS Proceedings) and 6.02 (Physical Review B 82, 075208, 2010). So these values are this method's, and aren't known to be a real contact's.", "properties": {}}, "notes": ["with one cell, the barrier is that of the arrangement found, and another search could give a different one", "on this polar face the barrier is rough, as the potential's slope in the semiconductor's middle is followed in a straight line to the face", "every interface is clean and at 0 K; the search lets the outer 3 to 4 Å of each crystal mix, which for a reactive metal can take up most or all of the contact, as that may be only 11 Å thick", "the search is short and can miss the lowest arrangement, and the barriers have no image lowering or band bending", "the k-mesh is shifted to leave out the zone's centre, so states at a band's very edge aren't sampled; a negative barrier means that the Fermi level lies in the band, and its size is rough", "VASP supplied the band edges' small steps from the k-mesh to the true extrema, and the spin–orbit shift", "the search could add or remove outer atoms, so the element that meets the contact needn't be the one that usually ends this face"], "electron_barrier_eV": 0.39, "hole_barrier_eV": 2.76, "hse06_band_gap_eV": 3.15, "interface_energy_J_per_m2": 1.09, "values_are": "means over the cells", "cells_without_a_result": 0, "barrier_standard_error_eV": 0.27, "barrier_standard_error_is": "from the 0.27 eV by which such a contact's cells usually scatter", "chemical_potentials_against_the_elements_eV": {"Ga": -0.65, "N": -0.65, "Na": 0.0}, "cells": [{"contact_face": "(211)", "contact_strains_percent": [6.8, 0.7], "area_angstrom2": 70.4, "formula": "Ga64N66Na26", "electron_barrier_eV": 0.39, "hole_barrier_eV": 2.76, "interface_energy_J_per_m2": 1.09, "rough_electron_barrier_at_the_opposite_face_eV": 1.95, "k_mesh": [4, 2, 1], "largest_force_eV_per_angstrom": 0.09, "relaxation_settled": true, "thickest_mixed_layer_angstrom": 0.0, "contact_atoms": 26, "contact_atoms_over_3.6_angstrom_from_the_semiconductors": 12, "structure_from_the_learned_potential": {"lattice_angstrom": [[6.377, 0.0, 0.0], [0.0, 11.045, 0.0], [-1.877, -1.862, 33.164]], "species": ["Na", "Na", "Na", "Na", "Na", "Na", "Na", "Na", "N", "N", "N", "N", "N", "N", "N", "N", "Ga", "Ga", "Ga", "Ga", "Ga", "Ga", "Ga", "Ga", "N", "N", "N", "N", "N", "N", "N", "N", "Ga", "Ga", "Ga", "Ga", "Ga", "Ga", "Ga", "Ga", "N", "N", "N", "N", "N", "N", "N", "N", "Ga", "Ga", "Ga", "Ga", "Ga", "Ga", "Ga", "Ga", "N", "N", "N", "N", "N", "N", "N", "N", "Ga", "Ga", "Ga", "Ga", "Ga", "Ga", "Ga", "Ga", "N", "N", "N", "N", "N", "N", "N", "N", "Ga", "Ga", "Ga", "Ga", "Ga", "Ga", "Ga", "Ga", "N", "N", "N", "N", "N", "N", "N", "N", "Ga", "Ga", "Ga", "Ga", "Ga", "Ga", "Ga", "Ga", "N", "N", "N", "N", "N", "N", "N", "N", "Ga", "Ga", "Ga", "Ga", "Ga", "Ga", "Ga", "Ga", "Ga", "Ga", "Ga", "N", "Ga", "Ga", "N", "Ga", "Ga", "Ga", "N", "N", "N", "N", "N", "N", "Na", "Na", "Na", "Na", "N", "N", "Na", "Na", "Na", "Na", "Na", "Na", "Na", "Na", "Na", "Na", "Na", "Na", "Na", "Na"], "cartesian_positions_angstrom": [[3.193, 9.224, -12.31], [3.194, 3.662, -12.319], [4.798, 0.918, -12.316], [1.586, 0.918, -12.314], [1.609, 6.442, -12.316], [4.776, 6.444, -12.315], [0.006, 9.182, -12.312], [6.382, 3.699, -12.314], [3.191, 0.002, -10.753], [3.191, 5.52, -10.754], [1.598, 8.283, -10.752], [4.784, 8.283, -10.752], [1.596, 2.762, -10.754], [4.786, 2.761, -10.754], [0.002, -0.002, -10.753], [0.002, 5.524, -10.754], [4.786, 10.125, -10.047], [3.192, 1.842, -10.049], [1.598, 10.126, -10.047], [3.192, 7.364, -10.048], [0.004, 1.842, -10.049], [4.786, 4.602, -10.049], [1.598, 4.603, -10.048], [0.004, 7.363, -10.047], [4.784, 10.127, -8.09], [3.191, 1.843, -8.092], [1.597, 10.126, -8.09], [3.191, 7.364, -8.09], [0.002, 1.841, -8.092], [1.596, 4.602, -8.091], [0.002, 7.364, -8.09], [4.785, 4.603, -8.091], [0.002, 11.046, -7.464], [3.191, 0.002, -7.464], [4.785, 2.762, -7.465], [1.596, 2.762, -7.465], [0.002, 5.523, -7.466], [4.785, 8.286, -7.465], [1.596, 8.285, -7.465], [3.19, 5.524, -7.466], [0.001, 0.001, -5.505], [3.19, 11.044, -5.505], [1.596, 2.763, -5.505], [6.377, 5.524, -5.507], [4.783, 2.762, -5.506], [3.19, 5.522, -5.507], [1.596, 8.284, -5.506], [4.783, 8.283, -5.507], [4.784, 10.124, -4.873], [1.595, 10.125, -4.873], [6.379, 1.842, -4.873], [4.784, 4.603, -4.873], [3.19, 1.841, -4.873], [1.595, 4.604, -4.873], [6.378, 7.365, -4.872], [3.189, 7.363, -4.872], [4.783, 10.125, -2.917], [1.594, 10.125, -2.917], [6.377, 1.841, -2.917], [4.783, 4.602, -2.917], [3.188, 1.841, -2.917], [1.594, 4.602, -2.917], [6.377, 7.363, -2.917], [3.188, 7.363, -2.917], [0.0, 0.0, -2.277], [3.188, 11.045, -2.277], [1.594, 2.761, -2.277], [6.377, 5.522, -2.277], [4.783, 2.761, -2.277], [3.188, 5.522, -2.277], [1.594, 8.284, -2.277], [4.783, 8.284, -2.277], [0.0, 0.0, -0.32], [3.188, 11.045, -0.32], [1.594, 2.761, -0.32], [6.377, 5.522, -0.32], [4.783, 2.761, -0.32], [3.188, 5.522, -0.32], [1.594, 8.284, -0.32], [4.783, 8.284, -0.32], [4.783, 10.125, 0.32], [1.594, 10.125, 0.32], [6.377, 1.841, 0.32], [4.783, 4.602, 0.32], [3.188, 1.841, 0.32], [1.594, 4.602, 0.32], [6.377, 7.363, 0.32], [3.188, 7.363, 0.32], [4.783, 10.125, 2.277], [1.594, 10.125, 2.277], [6.377, 1.841, 2.277], [4.783, 4.602, 2.277], [3.188, 1.841, 2.277], [1.594, 4.602, 2.277], [6.377, 7.363, 2.277], [3.188, 7.363, 2.277], [0.0, 0.0, 2.917], [3.188, 11.045, 2.917], [1.594, 2.761, 2.917], [6.377, 5.522, 2.917], [4.783, 2.761, 2.917], [3.188, 5.522, 2.917], [1.594, 8.284, 2.917], [4.783, 8.284, 2.917], [-0.016, 0.002, 4.847], [3.183, 11.033, 4.87], [1.598, 2.765, 4.924], [6.38, 5.531, 4.898], [4.775, 2.769, 4.902], [3.196, 5.519, 4.876], [1.596, 8.276, 4.887], [4.799, 8.271, 4.891], [4.787, 10.114, 5.489], [1.566, 10.126, 5.463], [6.361, 1.817, 5.461], [4.786, 4.633, 5.54], [3.199, 1.808, 5.469], [1.602, 4.646, 5.522], [6.391, 7.364, 5.563], [3.197, 7.354, 5.512], [3.146, -0.161, 8.07], [-0.045, -0.008, 8.265], [1.586, 2.758, 7.77], [4.788, 10.136, 7.42], [4.789, 8.301, 8.075], [1.685, 8.375, 8.058], [4.792, 4.627, 7.517], [3.203, 5.532, 8.333], [0.024, 5.509, 8.361], [4.782, 2.777, 7.951], [-0.021, 1.827, 7.463], [1.506, 10.17, 7.389], [3.19, 1.774, 7.565], [1.612, 4.618, 7.512], [3.203, 7.333, 7.463], [6.428, 7.376, 7.594], [1.506, -0.242, 10.881], [1.394, 4.051, 10.811], [2.543, 7.302, 10.912], [5.658, 7.288, 10.823], [3.007, 9.379, 9.685], [4.137, 8.704, 9.906], [4.709, -0.253, 10.888], [4.583, 4.051, 10.901], [0.153, 4.695, 14.204], [0.215, 8.367, 14.208], [0.072, 1.055, 14.074], [3.379, 6.234, 14.269], [3.346, 9.973, 14.253], [3.256, 2.563, 13.994], [1.299, 6.427, 17.359], [1.289, -0.904, 17.358], [1.333, 2.811, 17.282], [4.476, 8.268, 17.348], [4.509, 0.864, 17.301], [4.491, 4.536, 17.356]]}, "structure_relaxed_in_r2scan": {"lattice_angstrom": [[6.377, 0.0, 0.0], [0.0, 11.045, 0.0], [-1.895, -1.865, 33.012]], "species": ["Na", "Na", "Na", "Na", "Na", "Na", "Na", "Na", "N", "N", "N", "N", "N", "N", "N", "N", "Ga", "Ga", "Ga", "Ga", "Ga", "Ga", "Ga", "Ga", "N", "N", "N", "N", "N", "N", "N", "N", "Ga", "Ga", "Ga", "Ga", "Ga", "Ga", "Ga", "Ga", "N", "N", "N", "N", "N", "N", "N", "N", "Ga", "Ga", "Ga", "Ga", "Ga", "Ga", "Ga", "Ga", "N", "N", "N", "N", "N", "N", "N", "N", "Ga", "Ga", "Ga", "Ga", "Ga", "Ga", "Ga", "Ga", "N", "N", "N", "N", "N", "N", "N", "N", "Ga", "Ga", "Ga", "Ga", "Ga", "Ga", "Ga", "Ga", "N", "N", "N", "N", "N", "N", "N", "N", "Ga", "Ga", "Ga", "Ga", "Ga", "Ga", "Ga", "Ga", "N", "N", "N", "N", "N", "N", "N", "N", "Ga", "Ga", "Ga", "Ga", "Ga", "Ga", "Ga", "Ga", "Ga", "Ga", "Ga", "N", "Ga", "Ga", "N", "Ga", "Ga", "Ga", "N", "N", "N", "N", "N", "N", "Na", "Na", "Na", "Na", "N", "N", "Na", "Na", "Na", "Na", "Na", "Na", "Na", "Na", "Na", "Na", "Na", "Na", "Na", "Na"], "cartesian_positions_angstrom": [[3.191, 9.223, -12.317], [3.19, 3.67, -12.326], [4.793, 0.924, -12.332], [1.588, 0.924, -12.33], [1.605, 6.447, -12.331], [4.777, 6.448, -12.332], [0.004, 9.196, -12.314], [6.381, 3.693, -12.323], [3.191, 0.004, -10.755], [3.191, 5.523, -10.759], [1.598, 8.286, -10.755], [4.785, 8.286, -10.755], [1.596, 2.763, -10.755], [4.786, 2.763, -10.757], [0.002, 0.001, -10.754], [0.003, 5.526, -10.759], [4.785, 10.128, -10.048], [3.191, 1.843, -10.05], [1.597, 10.128, -10.048], [3.191, 7.365, -10.05], [0.003, 1.843, -10.05], [4.785, 4.604, -10.052], [1.597, 4.604, -10.051], [0.003, 7.364, -10.05], [4.785, 10.125, -8.089], [3.191, 1.841, -8.091], [1.596, 10.125, -8.089], [3.191, 7.363, -8.091], [0.002, 1.841, -8.09], [1.596, 4.603, -8.092], [0.002, 7.364, -8.091], [4.785, 4.603, -8.092], [0.002, 11.046, -7.465], [3.19, 0.001, -7.465], [4.785, 2.762, -7.466], [1.596, 2.762, -7.466], [0.002, 5.523, -7.466], [4.785, 8.284, -7.465], [1.596, 8.284, -7.466], [3.19, 5.523, -7.466], [0.001, 0.002, -5.504], [3.19, 11.047, -5.504], [1.595, 2.763, -5.505], [6.378, 5.524, -5.505], [4.784, 2.763, -5.505], [3.19, 5.524, -5.505], [1.595, 8.285, -5.505], [4.784, 8.285, -5.505], [4.784, 10.126, -4.876], [1.595, 10.126, -4.876], [6.378, 1.843, -4.877], [4.784, 4.604, -4.876], [3.19, 1.843, -4.877], [1.595, 4.604, -4.877], [6.378, 7.365, -4.876], [3.19, 7.365, -4.876], [4.783, 10.125, -2.917], [1.594, 10.125, -2.917], [6.377, 1.841, -2.917], [4.783, 4.602, -2.917], [3.188, 1.841, -2.917], [1.594, 4.602, -2.917], [6.377, 7.363, -2.917], [3.188, 7.363, -2.917], [0.0, 0.0, -2.277], [3.188, 11.045, -2.277], [1.594, 2.761, -2.277], [6.377, 5.522, -2.277], [4.783, 2.761, -2.277], [3.188, 5.522, -2.277], [1.594, 8.284, -2.277], [4.783, 8.284, -2.277], [0.0, 0.0, -0.32], [3.188, 11.045, -0.32], [1.594, 2.761, -0.32], [6.377, 5.522, -0.32], [4.783, 2.761, -0.32], [3.188, 5.522, -0.32], [1.594, 8.284, -0.32], [4.783, 8.284, -0.32], [4.783, 10.125, 0.32], [1.594, 10.125, 0.32], [6.377, 1.841, 0.32], [4.783, 4.602, 0.32], [3.188, 1.841, 0.32], [1.594, 4.602, 0.32], [6.377, 7.363, 0.32], [3.188, 7.363, 0.32], [4.783, 10.125, 2.277], [1.594, 10.125, 2.277], [6.377, 1.841, 2.277], [4.783, 4.602, 2.277], [3.188, 1.841, 2.277], [1.594, 4.602, 2.277], [6.377, 7.363, 2.277], [3.188, 7.363, 2.277], [0.0, 0.0, 2.917], [3.188, 11.045, 2.917], [1.594, 2.761, 2.917], [6.377, 5.522, 2.917], [4.783, 2.761, 2.917], [3.188, 5.522, 2.917], [1.594, 8.284, 2.917], [4.783, 8.284, 2.917], [-0.014, -0.003, 4.844], [3.179, 11.028, 4.861], [1.595, 2.767, 4.911], [6.374, 5.535, 4.893], [4.77, 2.77, 4.91], [3.183, 5.526, 4.874], [1.587, 8.272, 4.882], [4.79, 8.269, 4.889], [4.785, 10.115, 5.502], [1.566, 10.118, 5.484], [6.369, 1.806, 5.454], [4.776, 4.651, 5.532], [3.184, 1.794, 5.46], [1.592, 4.649, 5.532], [6.383, 7.367, 5.581], [3.186, 7.36, 5.534], [3.162, -0.194, 8.131], [-0.032, -0.042, 8.307], [1.588, 2.759, 7.77], [4.794, 10.134, 7.413], [4.779, 8.309, 8.103], [1.673, 8.363, 8.102], [4.771, 4.621, 7.505], [3.183, 5.546, 8.375], [0.004, 5.504, 8.384], [4.774, 2.765, 7.782], [-0.01, 1.812, 7.455], [1.527, 10.154, 7.397], [3.182, 1.758, 7.533], [1.597, 4.612, 7.507], [3.196, 7.342, 7.474], [6.411, 7.365, 7.593], [1.514, -0.275, 10.899], [1.51, 4.25, 10.841], [2.684, 7.382, 11.013], [5.82, 7.409, 10.816], [3.066, 9.426, 9.786], [4.213, 8.727, 9.938], [4.724, -0.222, 10.931], [4.676, 4.256, 10.86], [0.168, 4.658, 14.238], [0.177, 8.33, 14.27], [0.144, 1.002, 14.195], [3.378, 6.272, 14.333], [3.336, 10.002, 14.336], [3.33, 2.622, 13.998], [1.266, 6.42, 17.234], [1.247, -0.894, 17.24], [1.331, 2.786, 17.13], [4.464, 8.241, 17.244], [4.475, 0.892, 17.149], [4.48, 4.515, 17.193]]}}], "notes_on_the_results": {"known_limit": "This design's search didn't favour stoichiometric faces.", "notes": ["the chemical potentials given are in the middle of the range that the two crystals allow; the search could add or remove atoms at those, as if from a reservoir, and the interface energy includes what that gained; had the two crystals been their only source, with pure elements left over, the same cells would give about 1.2 J/m², or less if those elements reacted in turn"]}, "run_times": ["structure search with the learned potential PET-MAD, 2 runs (156 to 168 atoms): 814 to 888 s each on 16 vCPUs (AMD EPYC).", "r²SCAN relaxation in our DFT code (156 atoms): 193 s on 16 vCPUs (AMD EPYC).", "r²SCAN single point in our DFT code (156 atoms): 238 s on 16 vCPUs (AMD EPYC)."]}